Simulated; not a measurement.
{"film": "amorphous SiOₓ with x = 1.75", "gas": "H₂", "bond": "Si–O", "reaction": "Si–O + H₂ → Si–H + H–O", "method": "Plane-wave PAW DFT in VASP 6.6.1, at Γ, in fixed periodic cells with one molecule and no spin. The learned potential PET-MAD, with D3(BJ), proposed paths from each bond's roomiest sides, chose the bonds that DFT repeats, and chose the optimiser's steps. r²SCAN+rVV10 converged every minimum and saddle on its own forces at 400 eV, and relaxed down both sides of each saddle. Vibrations, and the energies that an outcome or a doubt quotes, are also at those settings. The other energies are single points at those structures, at 600 eV and with harder PAW datasets for most non-metals, in r²SCAN+rVV10, r²SCAN, rev-vdW-DF2 and PBE0-D3(BJ), of which the last three may prefer other structures. The top and the products were also tried as a triplet and with opposed spins, in r²SCAN+rVV10.", "cells": "The film is modelled by 5 periodic cells, with no surface, which were chosen from 12 for a low energy and a wide gap. Each was built from chosen groups, with no dangling bond, by Wooten, Winer and Weaire's bond switching on our own rough springs, at a chosen 2.2 g/cm³, so its chemistry is assumed, and a deposited film has more defects. The learned potential PET-MAD-S 1.6 then relaxed each, with or without a brief anneal, and kept whichever of 30 or more local disturbances lowered it, and r²SCAN+rVV10 relaxed it to zero stress. This record uses 3 of them, with their atoms relaxed again in VASP.", "atoms_in_a_cell": {"Si": 40, "O": 70}, "check_against_measurements": "These reactions missed our check against the literature, which is thin, and covers only H₂O and H₂ at Si–O, Ge–O, Si–Si and Si–N. With zero-point energies, r²SCAN+rVV10's lowest energies of reaction were 0.5 to 1.6 eV under four measured enthalpies, in silica, a sodium silicate and amorphous silicon, with one sign right. That mean error of 1.1 eV, or 530% of their size, misses both our first mark of 35% and the looser 0.3 eV that replaced it. Looking afterwards, we found each measured value between our lowest and typical ones, so these quickly made cells' most strained bonds are probably weaker than those that such measurements see. Only two of three measured orders were right, as H₂ came out harder to free from silicon than from its nitride. Two barriers met their mark of 25% on average, which says little: H₂'s release from silicon was 36% too high, and SiO₂'s typical barrier for H₂O matched a value that a model only extrapolates from the growth of cracks.", "known_errors": "In 14 such reactions of small molecules, all four functionals put the top too low against CCSD(T), by 0.16 to 0.23 eV on average (12 to 18%). So their agreement doesn't bound the error, and a rate may be 10³ to 10⁴ times too high at 25 °C, though tunnelling would raise the true one. Their energies of reaction were 0.03 to 0.05 eV off (4 to 8%). At 26 bonds in films, none of them a sulphide or selenide, our second DFT code agreed in r²SCAN+rVV10 to about 0.01 eV (1 to 2%). So did a 2×2×2 mesh, but for In₂O₃ and silicon's Si–Si, where it was 0.05 to 0.08 eV higher (3 to 13%). The search can miss the molecule's lowest pose near a bond, which leaves a barrier too low. The rest is by the learned potential. In a cell twice as wide, tops moved by 0.05 eV on average (3%) and products by 0.08 eV (13%), mostly down. The choice of random bonds leaves a typical value unsure by about 0.2 eV (11% of a top, and 27% of an energy of reaction), and a lowest value depends on these cells' few most strained bonds. In eight cases of silicon's compounds with no metal, a search with twice the effort moved no lowest or median top or energy of reaction by over 0.07 eV (7% of their mean size).", "definitions": "The molecule H–Y splits across one of the film's bonds M–X, to give M–Y and X–H. Here M is Si, X is O, and Y is the molecule's other H. Energies over the free gas include the strain of making room in a cell of fixed volume, which a surface would spare, and which can outweigh the bonds' own energies in a dense film or for a large molecule. The molecule reacts alone, inside the film. A second molecule, a surface, a charge or a radical can lower the barrier greatly. Other reactions, as where H goes to an atom that isn't bonded to M, weren't searched, and may be easier or end lower. These products too may lie lower once they have moved further apart. The top is the path's highest saddle, and the barrier counts from the lowest minimum found before it, which is usually the intact molecule near the bond or bound to M. Its way through the film to that minimum isn't included, and may be the slower step. The potential also proposed other forms of the molecule and of the products near the path's two ends, and the ways between those and the path weren't followed. The energy of reaction is that of the products' lowest form found. Where the film relaxed lower once the gas was taken away, energies count from that. Rates are for one bond, by harmonic transition-state theory, with no tunnelling or back reaction. Only the molecule, M, X and X's own H vibrate, none more softly than 60 cm⁻¹. A prefactor goes with the barrier as given, and so holds the zero-point term. The rate at 1 bar is the rate once there times the chance that a molecule is there, in equilibrium with an ideal gas, and free energies have each gas at 1 bar. The film needn't last at these temperatures.", "search": "The cells have 420 such bonds. The potential searched 24 at random, and 24 more whose tops or products were their cell's lowest in a quicker look at the rest. At the random ones it found a saddle at 24. Those counts aren't DFT's.", "summary_eV": {"the lowest top over the free gas": {"r²SCAN+rVV10": 1.81, "r²SCAN": 1.91, "rev-vdW-DF2": 1.84, "PBE0-D3(BJ)": 1.75}, "the barrier at the bond with the lowest top": {"r²SCAN+rVV10": 1.91, "r²SCAN": 1.92, "rev-vdW-DF2": 1.94, "PBE0-D3(BJ)": 1.86}, "the lowest energy of reaction": {"r²SCAN+rVV10": 0.39, "r²SCAN": 0.49, "rev-vdW-DF2": 0.48, "PBE0-D3(BJ)": 0.3}, "a typical top over the free gas": {"r²SCAN+rVV10": 2.76, "r²SCAN": 2.86, "rev-vdW-DF2": 2.69, "PBE0-D3(BJ)": 2.7, "note": "It's over 3 bonds."}, "a typical barrier": {"r²SCAN+rVV10": 2.7, "r²SCAN": 2.71, "rev-vdW-DF2": 2.6, "PBE0-D3(BJ)": 2.67, "note": "It's over 3 bonds."}, "a typical energy of reaction": {"r²SCAN+rVV10": 1.72, "r²SCAN": 1.82, "rev-vdW-DF2": 1.67, "PBE0-D3(BJ)": 1.63, "note": "It's over 3 bonds."}}, "methods_agree_on": {"the sign of the lowest energy of reaction": true, "the sign of a typical energy of reaction": true, "the order of the bonds' tops": true, "the order of their energies of reaction": true}, "bonds": [{"cell": 1, "atoms_M_and_X": [14, 93], "chosen_for": "being typical", "outcome": "The path has one saddle.", "over_the_free_gas_and_the_bare_film_eV": {"before the top": {"r²SCAN+rVV10": 0.41, "r²SCAN": 0.5, "rev-vdW-DF2": 0.51, "PBE0-D3(BJ)": 0.37}, "top": {"r²SCAN+rVV10": 2.64, "r²SCAN": 2.73, "rev-vdW-DF2": 2.62, "PBE0-D3(BJ)": 2.56}, "products": {"r²SCAN+rVV10": 1.59, "r²SCAN": 1.7, "rev-vdW-DF2": 1.61, "PBE0-D3(BJ)": 1.51}}, "barrier_eV": {"r²SCAN+rVV10": 2.23, "r²SCAN": 2.23, "rev-vdW-DF2": 2.11, "PBE0-D3(BJ)": 2.2}, "r²SCAN+rVV10": {"zero-point_energies_to_add_eV": {"before the top": 0.15, "top": 0.13, "products": 0.27}, "top's_imaginary_wavenumber_with_the_rest_of_the_film_held_per_cm": 1234, "bare_film": {"M's_neighbours_Å": "O 1.60, O 1.61, O 1.62, O 1.62", "X's_neighbours_Å": "Si 1.62, Si 1.63", "angles_at_X_from_M_degrees": [125], "distances_Å": {"M–X": 1.62}, "Bader_charges": {"M": 3.26, "X": -1.63}, "gap_at_Γ_eV": {"r²SCAN+rVV10": 5.02, "PBE0-D3(BJ)": 6.75}}, "before the top": {"distances_Å": {"M–X": 1.63, "M–Y": 3.4, "Y–H": 0.74, "X–H": 4.09}, "Bader_charges": {"M": 3.26, "X": -1.62, "Y": 0.0, "H": -0.01}, "Y's_neighbours_Å": "H 0.74", "gap_at_Γ_eV": {"r²SCAN+rVV10": 4.99, "PBE0-D3(BJ)": 6.73}}, "top": {"distances_Å": {"M–X": 1.79, "M–Y": 1.64, "Y–H": 1.17, "X–H": 1.13}, "Bader_charges": {"M": 3.22, "X": -1.56, "Y": -0.61, "H": 0.58}, "gap_at_Γ_eV": {"r²SCAN+rVV10": 4.93, "PBE0-D3(BJ)": 6.66}}, "products": {"distances_Å": {"M–X": 2.35, "M–Y": 1.45, "Y–H": 2.06, "X–H": 0.97}, "Bader_charges": {"M": 3.14, "X": -1.5, "Y": -0.66, "H": 0.68}, "Y's_neighbours_Å": "Si 1.45", "gap_at_Γ_eV": {"r²SCAN+rVV10": 4.98, "PBE0-D3(BJ)": 6.69}}, "atoms_about_M_at_the_top_Å": "Si(M) 0.00 0.00 0.00; O 1.24 -0.57 0.86; O -0.69 -0.92 -1.15; H(Y) -1.03 -0.63 1.10; O 0.94 0.98 -0.97; O(X) -1.09 1.34 0.48; H(H) -1.49 0.45 1.05; Si 0.52 1.79 -2.28; Si 2.11 -1.91 0.94; Si -1.45 2.72 -0.38; O -0.95 2.45 -1.90; O -0.80 -0.20 3.59; O -3.08 0.07 2.34; O -0.55 3.86 0.33; Si -2.27 -0.82 3.43; O -3.04 2.98 -0.32; O -2.27 -2.37 2.95", "rates": {"25 °C": {"log10_prefactor_per_s": 12.8, "log10_rate_once_there_per_s": -24.9, "log10_rate_at_1_bar_per_s": -39.2, "its_range_over_the_methods": [-40.8, -38.0], "free_energy_of_reaction_eV": 2.16}, "400 °C": {"log10_prefactor_per_s": 12.5, "log10_rate_once_there_per_s": -4.2, "log10_rate_at_1_bar_per_s": -13.8, "its_range_over_the_methods": [-14.5, -13.2], "free_energy_of_reaction_eV": 2.65}, "900 °C": {"log10_prefactor_per_s": 12.3, "log10_rate_once_there_per_s": 2.7, "log10_rate_at_1_bar_per_s": -5.1, "its_range_over_the_methods": [-5.5, -4.8], "free_energy_of_reaction_eV": 3.29}}}}, {"cell": 1, "atoms_M_and_X": [34, 71], "chosen_for": "being typical", "outcome": "The path has one saddle.", "over_the_free_gas_and_the_bare_film_eV": {"before the top": {"r²SCAN+rVV10": -0.14, "r²SCAN": -0.05, "rev-vdW-DF2": -0.15, "PBE0-D3(BJ)": -0.16}, "top": {"r²SCAN+rVV10": 2.89, "r²SCAN": 2.99, "rev-vdW-DF2": 2.83, "PBE0-D3(BJ)": 2.83}, "products": {"r²SCAN+rVV10": 1.6, "r²SCAN": 1.71, "rev-vdW-DF2": 1.58, "PBE0-D3(BJ)": 1.52}}, "barrier_eV": {"r²SCAN+rVV10": 3.03, "r²SCAN": 3.05, "rev-vdW-DF2": 2.98, "PBE0-D3(BJ)": 3.0}, "r²SCAN+rVV10": {"zero-point_energies_to_add_eV": {"before the top": 0.04, "top": 0.14, "products": 0.24}, "top's_imaginary_wavenumber_with_the_rest_of_the_film_held_per_cm": 742, "bare_film": {"M's_neighbours_Å": "O 1.62, O 1.63, O 1.63, Si 2.31", "X's_neighbours_Å": "Si 1.62, Si 1.63", "angles_at_X_from_M_degrees": [144], "distances_Å": {"M–X": 1.63}, "Bader_charges": {"M": 2.57, "X": -1.64}, "gap_at_Γ_eV": {"r²SCAN+rVV10": 5.02, "PBE0-D3(BJ)": 6.75}}, "before the top": {"distances_Å": {"M–X": 1.63, "M–Y": 4.11, "Y–H": 0.75, "X–H": 3.69}, "Bader_charges": {"M": 2.56, "X": -1.64, "Y": 0.02, "H": -0.02}, "Y's_neighbours_Å": "H 0.75", "gap_at_Γ_eV": {"r²SCAN+rVV10": 5.01, "PBE0-D3(BJ)": 6.74}}, "top": {"distances_Å": {"M–X": 1.93, "M–Y": 1.65, "Y–H": 1.25, "X–H": 1.08}, "Bader_charges": {"M": 2.59, "X": -1.5, "Y": -0.62, "H": 0.56}, "gap_at_Γ_eV": {"r²SCAN+rVV10": 4.68, "PBE0-D3(BJ)": 6.37}}, "products": {"distances_Å": {"M–X": 3.05, "M–Y": 1.47, "Y–H": 2.31, "X–H": 0.97}, "Bader_charges": {"M": 2.52, "X": -1.45, "Y": -0.66, "H": 0.65}, "Y's_neighbours_Å": "Si 1.47", "gap_at_Γ_eV": {"r²SCAN+rVV10": 5.02, "PBE0-D3(BJ)": 6.74}}, "atoms_about_M_at_the_top_Å": "Si(M) 0.00 0.00 0.00; O 0.28 1.55 -0.46; H(Y) -1.58 0.15 -0.46; O 1.37 -0.16 0.93; H(H) -1.71 -0.52 0.60; O(X) -1.08 -0.63 1.47; Si 0.05 -1.79 -1.46; Si 0.50 2.24 -1.89; O -1.86 1.77 2.03; Si -2.04 0.24 2.57; O -1.37 -1.99 -2.24; O -3.89 -1.42 0.57; O -1.55 0.07 4.09; Si -4.09 -0.69 2.02", "rates": {"25 °C": {"log10_prefactor_per_s": 9.1, "log10_rate_once_there_per_s": -42.1, "log10_rate_at_1_bar_per_s": -43.7, "its_range_over_the_methods": [-45.4, -42.6], "free_energy_of_reaction_eV": 2.13}, "400 °C": {"log10_prefactor_per_s": 9.3, "log10_rate_once_there_per_s": -13.4, "log10_rate_at_1_bar_per_s": -15.8, "its_range_over_the_methods": [-16.5, -15.3], "free_energy_of_reaction_eV": 2.58}, "900 °C": {"log10_prefactor_per_s": 9.1, "log10_rate_once_there_per_s": -3.9, "log10_rate_at_1_bar_per_s": -6.3, "its_range_over_the_methods": [-6.7, -6.0], "free_energy_of_reaction_eV": 3.18}}}}, {"cell": 2, "atoms_M_and_X": [11, 110], "chosen_for": "being typical", "outcome": "The path has 2 saddles.", "over_the_free_gas_and_the_bare_film_eV": {"before the top": {"r²SCAN+rVV10": -0.09, "r²SCAN": -0.01, "rev-vdW-DF2": -0.1, "PBE0-D3(BJ)": -0.11}, "top": {"r²SCAN+rVV10": 2.74, "r²SCAN": 2.85, "rev-vdW-DF2": 2.63, "PBE0-D3(BJ)": 2.72}, "products": {"r²SCAN+rVV10": 1.96, "r²SCAN": 2.06, "rev-vdW-DF2": 1.81, "PBE0-D3(BJ)": 1.86}}, "barrier_eV": {"r²SCAN+rVV10": 2.83, "r²SCAN": 2.86, "rev-vdW-DF2": 2.73, "PBE0-D3(BJ)": 2.83}, "r²SCAN+rVV10": {"zero-point_energies_to_add_eV": {"before the top": 0.04, "top": 0.13, "products": 0.26}, "top's_imaginary_wavenumber_with_the_rest_of_the_film_held_per_cm": 917, "each_step's_start,_saddle_and_end_over_the_path's_start,_at_the_search's_settings,_eV": [[0.0, 2.83, 2.56], [2.56, 2.79, 2.08]], "bare_film": {"M's_neighbours_Å": "O 1.59, O 1.61, O 1.61, O 1.63", "X's_neighbours_Å": "Si 1.61, Si 1.61", "angles_at_X_from_M_degrees": [123], "distances_Å": {"M–X": 1.61}, "Bader_charges": {"M": 3.27, "X": -1.62}, "gap_at_Γ_eV": {"r²SCAN+rVV10": 4.66, "PBE0-D3(BJ)": 6.37}}, "before the top": {"distances_Å": {"M–X": 1.61, "M–Y": 3.88, "Y–H": 0.74, "X–H": 3.09}, "Bader_charges": {"M": 3.27, "X": -1.62, "Y": -0.01, "H": 0.01}, "Y's_neighbours_Å": "H 0.74", "gap_at_Γ_eV": {"r²SCAN+rVV10": 4.65, "PBE0-D3(BJ)": 6.37}}, "top": {"distances_Å": {"M–X": 1.77, "M–Y": 1.66, "Y–H": 1.26, "X–H": 1.08}, "Bader_charges": {"M": 3.21, "X": -1.54, "Y": -0.62, "H": 0.6}, "gap_at_Γ_eV": {"r²SCAN+rVV10": 4.64, "PBE0-D3(BJ)": 6.35}}, "products": {"distances_Å": {"M–X": 2.89, "M–Y": 1.43, "Y–H": 3.1, "X–H": 0.97}, "Bader_charges": {"M": 3.14, "X": -1.46, "Y": -0.67, "H": 0.65}, "Y's_neighbours_Å": "Si 1.43", "gap_at_Γ_eV": {"r²SCAN+rVV10": 4.72, "PBE0-D3(BJ)": 6.43}}, "atoms_about_M_at_the_top_Å": "Si(M) 0.00 0.00 0.00; O -0.17 -1.27 -0.99; O 0.90 1.34 -0.25; H(Y) -1.29 0.76 -0.71; O 1.13 -0.72 1.03; O(X) -1.25 0.03 1.25; H(H) -1.79 0.47 0.42; Si 1.49 1.93 -1.62; Si 2.42 -0.08 1.73; Si -1.64 -1.23 2.26; O -1.10 -2.61 1.63; O -0.86 -0.91 3.60; O -3.23 -1.16 2.32; O -3.12 1.01 -2.82", "rates": {"25 °C": {"log10_prefactor_per_s": 9.4, "log10_rate_once_there_per_s": -38.5, "log10_rate_at_1_bar_per_s": -41.0, "its_range_over_the_methods": [-42.8, -39.1], "free_energy_of_reaction_eV": 2.51}, "400 °C": {"log10_prefactor_per_s": 9.5, "log10_rate_once_there_per_s": -11.7, "log10_rate_at_1_bar_per_s": -14.5, "its_range_over_the_methods": [-15.3, -13.7], "free_energy_of_reaction_eV": 2.97}, "900 °C": {"log10_prefactor_per_s": 9.4, "log10_rate_once_there_per_s": -2.8, "log10_rate_at_1_bar_per_s": -5.6, "its_range_over_the_methods": [-6.0, -5.1], "free_energy_of_reaction_eV": 3.58}}}}, {"cell": 2, "atoms_M_and_X": [19, 57], "chosen_for": "a low top", "outcome": "The path has one saddle.", "over_the_free_gas_and_the_bare_film_eV": {"before the top": {"r²SCAN+rVV10": -0.09, "r²SCAN": -0.01, "rev-vdW-DF2": -0.1, "PBE0-D3(BJ)": -0.12}, "top": {"r²SCAN+rVV10": 1.81, "r²SCAN": 1.91, "rev-vdW-DF2": 1.84, "PBE0-D3(BJ)": 1.75}, "products": {"r²SCAN+rVV10": 1.18, "r²SCAN": 1.27, "rev-vdW-DF2": 1.33, "PBE0-D3(BJ)": 1.04}}, "barrier_eV": {"r²SCAN+rVV10": 1.91, "r²SCAN": 1.92, "rev-vdW-DF2": 1.94, "PBE0-D3(BJ)": 1.86}, "r²SCAN+rVV10": {"zero-point_energies_to_add_eV": {"before the top": 0.04, "top": 0.1, "products": 0.23}, "top's_imaginary_wavenumber_with_the_rest_of_the_film_held_per_cm": 969, "bare_film": {"M's_neighbours_Å": "O 1.64, O 1.65, Si 2.33, Si 2.37", "X's_neighbours_Å": "Si 1.65, Si 1.65", "angles_at_X_from_M_degrees": [146], "distances_Å": {"M–X": 1.65}, "Bader_charges": {"M": 1.88, "X": -1.63}, "gap_at_Γ_eV": {"r²SCAN+rVV10": 4.66, "PBE0-D3(BJ)": 6.37}}, "before the top": {"distances_Å": {"M–X": 1.65, "M–Y": 4.32, "Y–H": 0.74, "X–H": 3.46}, "Bader_charges": {"M": 1.9, "X": -1.63, "Y": -0.01, "H": 0.01}, "Y's_neighbours_Å": "H 0.74", "gap_at_Γ_eV": {"r²SCAN+rVV10": 4.65, "PBE0-D3(BJ)": 6.37}}, "top": {"distances_Å": {"M–X": 1.87, "M–Y": 1.73, "Y–H": 1.19, "X–H": 1.1}, "Bader_charges": {"M": 1.96, "X": -1.53, "Y": -0.56, "H": 0.55}, "gap_at_Γ_eV": {"r²SCAN+rVV10": 4.82, "PBE0-D3(BJ)": 6.48}}, "products": {"distances_Å": {"M–X": 3.46, "M–Y": 1.47, "Y–H": 1.94, "X–H": 0.96}, "Bader_charges": {"M": 1.75, "X": -1.44, "Y": -0.62, "H": 0.65}, "Y's_neighbours_Å": "Si 1.47", "gap_at_Γ_eV": {"r²SCAN+rVV10": 5.17, "PBE0-D3(BJ)": 6.89}}, "atoms_about_M_at_the_top_Å": "Si(M) 0.00 0.00 0.00; O -1.10 0.89 -0.94; H(Y) 1.17 -1.16 0.51; O(X) 0.28 -1.23 -1.37; H(H) 0.98 -1.56 -0.59; Si 1.72 1.46 0.42; Si -1.27 -0.77 1.77; O -0.33 -1.49 2.87; Si -0.22 -1.96 -2.81; O 0.90 -1.61 -3.94; O -0.16 -3.58 -2.64", "rates": {"25 °C": {"log10_prefactor_per_s": 10.0, "log10_rate_once_there_per_s": -22.2, "log10_rate_at_1_bar_per_s": -24.7, "its_range_over_the_methods": [-26.3, -23.6], "free_energy_of_reaction_eV": 1.71}, "400 °C": {"log10_prefactor_per_s": 9.8, "log10_rate_once_there_per_s": -4.4, "log10_rate_at_1_bar_per_s": -7.3, "its_range_over_the_methods": [-8.0, -6.8], "free_energy_of_reaction_eV": 2.15}, "900 °C": {"log10_prefactor_per_s": 9.6, "log10_rate_once_there_per_s": 1.5, "log10_rate_at_1_bar_per_s": -1.3, "its_range_over_the_methods": [-1.7, -1.0], "free_energy_of_reaction_eV": 2.75}}}}, {"cell": 2, "atoms_M_and_X": [35, 102], "chosen_for": "low products", "outcome": "The path has one saddle.", "over_the_free_gas_and_the_bare_film_eV": {"before the top": {"r²SCAN+rVV10": -0.1, "r²SCAN": -0.02, "rev-vdW-DF2": -0.1, "PBE0-D3(BJ)": -0.13}, "top": {"r²SCAN+rVV10": 2.28, "r²SCAN": 2.38, "rev-vdW-DF2": 2.26, "PBE0-D3(BJ)": 2.25}, "products": {"r²SCAN+rVV10": 0.39, "r²SCAN": 0.49, "rev-vdW-DF2": 0.48, "PBE0-D3(BJ)": 0.3}}, "barrier_eV": {"r²SCAN+rVV10": 2.38, "r²SCAN": 2.39, "rev-vdW-DF2": 2.36, "PBE0-D3(BJ)": 2.37}, "r²SCAN+rVV10": {"zero-point_energies_to_add_eV": {"before the top": 0.04, "top": 0.12, "products": 0.24}, "top's_imaginary_wavenumber_with_the_rest_of_the_film_held_per_cm": 1084, "bare_film": {"M's_neighbours_Å": "O 1.61, O 1.63, O 1.63, O 1.63", "X's_neighbours_Å": "Si 1.63, Si 1.64", "angles_at_X_from_M_degrees": [139], "distances_Å": {"M–X": 1.63}, "Bader_charges": {"M": 3.26, "X": -1.63}, "gap_at_Γ_eV": {"r²SCAN+rVV10": 4.66, "PBE0-D3(BJ)": 6.37}}, "before the top": {"distances_Å": {"M–X": 1.63, "M–Y": 4.0, "Y–H": 0.75, "X–H": 3.17}, "Bader_charges": {"M": 3.26, "X": -1.63, "Y": 0.01, "H": -0.01}, "Y's_neighbours_Å": "H 0.75", "gap_at_Γ_eV": {"r²SCAN+rVV10": 4.66, "PBE0-D3(BJ)": 6.37}}, "top": {"distances_Å": {"M–X": 1.93, "M–Y": 1.66, "Y–H": 1.05, "X–H": 1.19}, "Bader_charges": {"M": 3.21, "X": -1.52, "Y": -0.53, "H": 0.48}, "gap_at_Γ_eV": {"r²SCAN+rVV10": 4.7, "PBE0-D3(BJ)": 6.42}}, "products": {"distances_Å": {"M–X": 3.27, "M–Y": 1.45, "Y–H": 2.87, "X–H": 0.97}, "Bader_charges": {"M": 3.12, "X": -1.48, "Y": -0.65, "H": 0.66}, "Y's_neighbours_Å": "Si 1.45", "gap_at_Γ_eV": {"r²SCAN+rVV10": 4.71, "PBE0-D3(BJ)": 6.42}}, "atoms_about_M_at_the_top_Å": "Si(M) 0.00 0.00 0.00; O 1.61 -0.19 -0.03; O -0.78 -1.16 0.86; H(Y) -0.42 -0.95 -1.30; O -0.21 1.27 1.05; H(H) -0.34 -0.03 -1.79; O(X) -0.12 1.12 -1.57; Si 2.60 -1.20 -0.79; Si -1.23 2.29 -1.94; O 1.80 -2.61 -0.88; O -2.63 1.59 -1.48; O 0.23 -2.54 -3.62; O -1.28 2.67 -3.51", "rates": {"25 °C": {"log10_prefactor_per_s": 9.8, "log10_rate_once_there_per_s": -30.5, "log10_rate_at_1_bar_per_s": -33.0, "its_range_over_the_methods": [-34.6, -32.4], "free_energy_of_reaction_eV": 0.93}, "400 °C": {"log10_prefactor_per_s": 9.7, "log10_rate_once_there_per_s": -8.1, "log10_rate_at_1_bar_per_s": -11.0, "its_range_over_the_methods": [-11.7, -10.7], "free_energy_of_reaction_eV": 1.39}, "900 °C": {"log10_prefactor_per_s": 9.6, "log10_rate_once_there_per_s": -0.6, "log10_rate_at_1_bar_per_s": -3.5, "its_range_over_the_methods": [-3.9, -3.4], "free_energy_of_reaction_eV": 2.01}}}}, {"cell": 3, "atoms_M_and_X": [3, 49], "chosen_for": "a low top", "outcome": "The path has one saddle.", "over_the_free_gas_and_the_bare_film_eV": {"before the top": {"r²SCAN+rVV10": -0.12, "r²SCAN": -0.03, "rev-vdW-DF2": -0.11, "PBE0-D3(BJ)": -0.13}, "top": {"r²SCAN+rVV10": 1.9, "r²SCAN": 1.99, "rev-vdW-DF2": 1.87, "PBE0-D3(BJ)": 1.86}, "products": {"r²SCAN+rVV10": 0.61, "r²SCAN": 0.69, "rev-vdW-DF2": 0.58, "PBE0-D3(BJ)": 0.52}}, "barrier_eV": {"r²SCAN+rVV10": 2.02, "r²SCAN": 2.01, "rev-vdW-DF2": 1.98, "PBE0-D3(BJ)": 1.99}, "r²SCAN+rVV10": {"zero-point_energies_to_add_eV": {"before the top": 0.05, "top": 0.09, "products": 0.25}, "top's_imaginary_wavenumber_with_the_rest_of_the_film_held_per_cm": 1126, "bare_film": {"M's_neighbours_Å": "O 1.62, O 1.63, O 1.65, Si 2.37", "X's_neighbours_Å": "Si 1.64, Si 1.65", "angles_at_X_from_M_degrees": [135], "distances_Å": {"M–X": 1.65}, "Bader_charges": {"M": 2.45, "X": -1.64}, "gap_at_Γ_eV": {"r²SCAN+rVV10": 4.81, "PBE0-D3(BJ)": 6.54}}, "before the top": {"distances_Å": {"M–X": 1.65, "M–Y": 3.57, "Y–H": 0.75, "X–H": 2.74}, "Bader_charges": {"M": 2.43, "X": -1.64, "Y": -0.01, "H": 0.01}, "Y's_neighbours_Å": "H 0.75", "gap_at_Γ_eV": {"r²SCAN+rVV10": 4.83, "PBE0-D3(BJ)": 6.56}}, "top": {"distances_Å": {"M–X": 1.87, "M–Y": 1.73, "Y–H": 1.17, "X–H": 1.12}, "Bader_charges": {"M": 2.48, "X": -1.54, "Y": -0.58, "H": 0.55}, "gap_at_Γ_eV": {"r²SCAN+rVV10": 4.79, "PBE0-D3(BJ)": 6.49}}, "products": {"distances_Å": {"M–X": 2.95, "M–Y": 1.47, "Y–H": 3.03, "X–H": 0.97}, "Bader_charges": {"M": 2.45, "X": -1.48, "Y": -0.64, "H": 0.67}, "Y's_neighbours_Å": "Si 1.47", "gap_at_Γ_eV": {"r²SCAN+rVV10": 4.88, "PBE0-D3(BJ)": 6.6}}, "atoms_about_M_at_the_top_Å": "Si(M) 0.00 0.00 0.00; O 1.02 -0.50 1.21; O 0.92 1.23 -0.65; H(Y) -0.90 -1.47 0.08; O(X) 0.05 -0.85 -1.66; H(H) -0.55 -1.55 -1.04; Si -1.88 1.12 0.87; Si 0.85 -0.78 -3.14; O 2.38 -0.39 -2.88; O 0.34 0.43 -4.09; O 0.64 -2.21 -3.84", "rates": {"25 °C": {"log10_prefactor_per_s": 10.6, "log10_rate_once_there_per_s": -23.5, "log10_rate_at_1_bar_per_s": -26.0, "its_range_over_the_methods": [-27.5, -25.3], "free_energy_of_reaction_eV": 1.16}, "400 °C": {"log10_prefactor_per_s": 10.4, "log10_rate_once_there_per_s": -4.7, "log10_rate_at_1_bar_per_s": -7.8, "its_range_over_the_methods": [-8.5, -7.5], "free_energy_of_reaction_eV": 1.63}, "900 °C": {"log10_prefactor_per_s": 10.2, "log10_rate_once_there_per_s": 1.5, "log10_rate_at_1_bar_per_s": -1.6, "its_range_over_the_methods": [-2.0, -1.4], "free_energy_of_reaction_eV": 2.27}}}}], "run_times": ["r²SCAN+rVV10 relaxation of the film alone, in VASP, 3 runs (110 atoms): 232 to 290 s each on 16 vCPUs (AMD EPYC, Intel Xeon).", "a search for the reaction's paths with the learned potential PET-MAD and D3(BJ), 3 runs (112 atoms): 2,073 to 2,360 s each on 8 vCPUs (Intel Xeon).", "r²SCAN+rVV10 search for the saddle and its two sides, in VASP, with the learned potential PET-MAD choosing the steps, 6 runs (112 atoms): 1,617 to 3,903 s each on 16 vCPUs (AMD EPYC, Intel Xeon).", "r²SCAN+rVV10 relaxation of the products, in VASP, with the learned potential PET-MAD choosing the steps, 6 runs (112 atoms): 178 to 354 s each on 16 vCPUs (AMD EPYC, Intel Xeon).", "single points in r²SCAN+rVV10, then rev-vdW-DF2, then r²SCAN, then PBE0-D3(BJ), in VASP, 22 runs (2 to 112 atoms): 162 to 1,761 s each on 16 vCPUs (AMD EPYC, Intel Xeon).", "r²SCAN+rVV10 vibrations of the reacting atoms, by finite differences, in VASP, 24 runs (110 to 112 atoms): 566 to 2,718 s each on 16 vCPUs (AMD EPYC, Intel Xeon).", "r²SCAN+rVV10 single points with no spin, opposed spins and as a triplet, in VASP, 12 runs (112 atoms): 417 to 1,448 s each on 16 vCPUs (AMD EPYC, Intel Xeon).", "r²SCAN+rVV10 relaxation of the film once the gas is taken out, in VASP, with the learned potential PET-MAD choosing the steps, 6 runs (110 atoms): 181 to 302 s each on 16 vCPUs (AMD EPYC, Intel Xeon).", "r²SCAN+rVV10 relaxation and vibrations of the free gas, in VASP (2 atoms): 198 s on 16 vCPUs (AMD EPYC)."]}